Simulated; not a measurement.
{"formula": "IrP3O9", "space_group": "Cc", "property": "Bader charges", "method": {"name": "r²SCAN, with Bader's analysis of the density", "program": "our DFT code", "known_error": "In our tests on over 100 crystals, our DFT code's and VASP's mean charges of an element differed by 0.01 e in the median, and by about 0.3 e at most, in perchlorates, where our DFT code's match a calculation with all the electrons."}, "notes": ["Sites are numbered by element in the order of the structure's list, and are given only where an element's atoms differ by 0.05 e or more.", "A Bader charge is not an oxidation state: in a salt it's usually smaller, and in an alloy it also counts how the atoms share the space.", "Our own script averages the atoms' charges, and gives any maximum of the density on a bond between two like atoms of a non-metal or metalloid to those atoms.", "The values leave out spin–orbit coupling.", "The remaining notes are on the crystal's structure and ground state.", "A real form can lie above another if it is made at high pressure or temperature. DFT can also misrank two forms, as r²SCAN puts rutile above anatase, and hcp Co above bcc.", "In our tests on compounds of Rh, Ir, Pd, Pt or Au with oxygen or a halogen, the gap in r²SCAN was typically 30 to 50% narrower than HSE06's, which may itself be too wide.", "With spin–orbit coupling a gap in r²SCAN is usually too narrow, so it needn't be nearer the real one than the gap without."], "caution": "The crystal's structure or ground state is in some doubt; see the notes after the results.", "structure": {"cell": {"a": 13.118, "b": 19.257, "c": 9.378, "beta": 127.23}, "sites": [["Ir", "4a", 0, 0.0798, 0], ["Ir", "4a", 0.0027, 0.4114, 0.0041], ["Ir", "4a", 0.4793, 0.2561, 0.9684], ["P", "4a", 0.1243, 0.1961, 0.3012], ["P", "4a", 0.1276, 0.1356, 0.8074], ["P", "4a", 0.1447, 0.4746, 0.8384], ["P", "4a", 0.2237, 0.355, 0.7112], ["P", "4a", 0.2506, 0.3131, 0.2552], ["P", "4a", 0.2657, 0.0193, 0.7734], ["P", "4a", 0.3483, 0.1378, 0.6562], ["P", "4a", 0.3518, 0.1965, 0.1561], ["P", "4a", 0.3669, 0.4679, 0.6846], ["O", "4a", 0.0071, 0.2078, 0.2904], ["O", "4a", 0.0198, 0.1123, 0.8094], ["O", "4a", 0.0409, 0.4688, 0.8589], ["O", "4a", 0.0926, 0.1662, 0.6373], ["O", "4a", 0.0984, 0.1675, 0.1338], ["O", "4a", 0.1279, 0.3101, 0.5573], ["O", "4a", 0.1362, 0.3359, 0.0741], ["O", "4a", 0.1359, 0.4659, 0.2299], ["O", "4a", 0.1513, 0.4036, 0.7593], ["O", "4a", 0.1588, 0.0185, 0.1129], ["O", "4a", 0.2102, 0.2634, 0.3509], ["O", "4a", 0.2169, 0.145, 0.4622], ["O", "4a", 0.2214, 0.0731, 0.8543], ["O", "4a", 0.2175, 0.189, 0.9654], ["O", "4a", 0.2712, 0.4047, 0.6256], ["O", "4a", 0.2809, 0.4769, 0.0297], ["O", "4a", 0.3322, 0.0625, 0.7061], ["O", "4a", 0.3349, 0.2673, 0.2244], ["O", "4a", 0.333, 0.3238, 0.8841], ["O", "4a", 0.3361, 0.3656, 0.3932], ["O", "4a", 0.3518, 0.1876, 0.7809], ["O", "4a", 0.366, 0.1384, 0.272], ["O", "4a", 0.3678, 0.0184, 0.4405], ["O", "4a", 0.3987, 0.4937, 0.8577], ["O", "4a", 0.4592, 0.1411, 0.6497], ["O", "4a", 0.4586, 0.2079, 0.1436], ["O", "4a", 0.4804, 0.4495, 0.6909]], "relaxed_in": "r²SCAN", "starting_structure": "a calculated one from the Materials Project"}, "values": {"mean_charges_e": {"Ir": 1.69, "P": 3.9, "O": -1.49}, "charges_of_unlike_sites_e": {"O1": -1.42, "O2": -1.43, "O3": -1.43, "O4": -1.43, "O5": -1.42, "O6": -1.44, "O7": -1.43, "O8": -1.44, "O9": -1.61, "O10": -1.44, "O11": -1.6, "O12": -1.61, "O13": -1.61, "O14": -1.6, "O15": -1.6, "O16": -1.6, "O17": -1.6, "O18": -1.61, "O19": -1.43, "O20": -1.43, "O21": -1.43, "O22": -1.44, "O23": -1.42, "O24": -1.42, "O25": -1.42, "O26": -1.43, "O27": -1.42}, "mean_basin_volumes_Å3": {"Ir": 13.5, "P": 2.8, "O": 14.9}}, "ground_state": {"method": "r²SCAN", "program": "our DFT code", "energy_above_hull_meV_per_atom": 7, "magnetic_order": "none"}, "notes_on_the_results": {"notes": ["The remaining notes are on the crystal's structure and ground state.", "The crystal lies 7 meV per atom above another structure of this formula, one from the Materials Project in space group P-1.", "The ground state's band edges weren't searched for again with spin–orbit coupling, so its gap with that may be too wide."]}, "run_times": {"this_property": ["Our DFT code, r²SCAN single point with Bader charges (78 atoms, 45 k-points): 1.7 min on 16 vCPUs (AMD EPYC)."]}}